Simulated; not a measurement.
{"formula": "Ca2MgZn6", "space_group": "P-3m1", "property": "plasma frequency and Fermi velocity", "method": {"name": "r²SCAN", "program": "The DFT code and BoltzTraP2 26.3.1", "known_error": "In our tests on 28 metals, its plasma frequencies missed the measured ones by 13% in the median and were mostly too high, most of all in the magnets Fe and FeSn, at 1.7 and 2.6 times the measured."}, "notes": ["BoltzTraP2 interpolated the bands from 1032 irreducible k-points. The sums over the Fermi surface are at 300 K, without spin–orbit coupling. The plasma frequency is Drude's, unscreened. All electrons are taken to have one mean free path λ, which isn't calculated. Correlations that make electrons heavier are left out."], "values": {"plasma_frequency_eV": 5.57, "rms_fermi_velocity_1e5_m_per_s": 7.78, "resistivity_times_mean_free_path_1e-16_ohm_m2": 13.2, "lowest_plasma_frequency_eV": 5.02, "highest_plasma_frequency_eV": 5.82, "resistivity_times_mean_free_path_along_best_axis_1e-16_ohm_m2": 12.4, "resistivity_times_mean_free_path_along_worst_axis_1e-16_ohm_m2": 15.0}, "structure": {"cell": {"a": 5.807, "c": 6.028}, "sites": [["Ca", "2d", "1/3", "2/3", 0.145], ["Mg", "1a", 0, 0, 0], ["Zn", "6i", 0.1815, 0.8185, 0.6496]], "relaxed_in": "r²SCAN", "starting_structure": "a calculated one from the Alexandria database"}, "ground_state": {"method": "r²SCAN", "program": "dft", "energy_above_hull_meV_per_atom": 79, "magnetic_order": "none"}, "notes_on_the_results": {"notes": ["The plasma frequency is 5.82 eV in the ab plane and 5.02 along c, with a root mean square of 5.57. On their own k-mesh, these sums have 0.38 states per eV and atom at the Fermi level.", "The resistivity times λ is 12.4 × 10⁻¹⁶ Ω m² in the ab plane and 15.0 along c, with a harmonic mean of 13.2."]}, "run_times": {"this_property": ["r²SCAN single point with band energies (9 atoms, 336 k-points, bands at 62 k-points): 15 s on 4 vCPUs (AMD EPYC).", "r²SCAN single point with band energies, 6 runs (9 atoms, 336 k-points): from 10 s (bands at 165 k-points) to 24 s (bands at 1,032 k-points) on 16 vCPUs (AMD EPYC), summing to 82 s.", "BoltzTraP2, band interpolation and Boltzmann transport, 4 runs (9 atoms, 7 bands): from 13 s (62 irreducible k-points) to 22 s (1,032 irreducible k-points) on 4 vCPUs (AMD EPYC), summing to 66 s.", "Together these used 27 vCPU-minutes."]}}